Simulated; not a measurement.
{"formula": "Sc2TeO6", "space_group": "P4_2/mnm", "property": "elastic stiffness", "method": {"name": "r²SCAN, from the stresses under strains of about 1% with the atoms relaxed, at 0 K", "program": "dft", "known_error": "In our tests of r²SCAN on semiconductors and insulators without moments, the bulk modulus was typically 6% from the measured one (167 crystals), and the shear modulus 4%, mostly too high (57)."}, "notes": ["The constants are the independent ones, in Voigt's notation, with x along a and y in the plane of a and b.", "The first three moduli are a polycrystal's, as Hill's means of Reuss's and Voigt's bounds, and they give the sound speeds and the Debye temperature. The hydrostatic bulk modulus is a single crystal's, in the limit of zero pressure. The minimum conductivity is Cahill's estimate of what vibrations alone would carry in the same solid fully disordered, at high temperature, and isn't the crystal's.", "An elastically stable crystal can still have unstable vibrations.", "The values leave out spin–orbit coupling.", "The remaining notes are on the crystal's structure and ground state.", "The gap in r²SCAN is typically 20 to 30% too narrow, by our tests."], "structure": {"cell": {"a": 4.739, "c": 9.46}, "sites": [["Sc", "4e", 0, 0, 0.3351], ["Te", "2a", 0, 0, 0], ["O", "4f", 0.2889, 0.2889, 0], ["O", "8j", 0.3117, 0.3117, 0.3463]], "relaxed_in": "r²SCAN", "starting_structure": "a calculated one from the Alexandria database"}, "values": {"bulk_modulus_GPa": 189, "shear_modulus_GPa": 96.3, "young_modulus_GPa": 247, "poisson_ratio": 0.28, "elastically_stable": true, "elastic_constants_GPa": {"C11": 251, "C12": 161, "C13": 125, "C33": 397, "C44": 91.5, "C66": 187}, "density_g_per_cm3": 4.9, "hydrostatic_bulk_modulus_GPa": 188, "bulk_modulus_bounds_GPa": [188, 191], "shear_modulus_bounds_GPa": [86.1, 107], "universal_anisotropy_index": 1.2, "bulk_over_shear_modulus": 1.97, "young_moduli_along_x_y_z_GPa": [142, 142, 321], "linear_compressibilities_along_x_y_z_per_TPa": [2.05, 2.05, 1.22], "longitudinal_sound_speed_km_per_s": 8.05, "transverse_sound_speed_km_per_s": 4.43, "mean_sound_speed_km_per_s": 4.94, "debye_temperature_K": 646, "minimum_lattice_thermal_conductivity_W_per_m_K": 1.8}, "ground_state": {"method": "r²SCAN", "program": "dft", "energy_above_hull_meV_per_atom": 11, "magnetic_order": "none"}, "notes_on_the_results": {"notes": ["The remaining notes are on the crystal's structure and ground state.", "The crystal lies 11 meV per atom above another structure of this formula, one from the Materials Project in space group P321."]}, "run_times": {"this_property": ["r²SCAN relaxation in a fixed cell for the elastic constants, 5 runs (18 atoms, 100 k-points): from 10 s to 14 s (both of those: 5 steps) on 16 vCPUs (AMD EPYC), summing to 61 s."]}}